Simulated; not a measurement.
{"formula": "UCuSb2", "space_group": "P2_1/m", "property": "orbital make-up of the electronic states", "method": {"name": "r²SCAN, with Löwdin's projections of the states", "program": "our DFT code", "known_error": "In our tests on 61 crystals, our DFT code and VASP agreed within 0.05 eV on a centre and 1 point on a share nine times in ten, but another choice of orbitals often changes a share by 10 to 60% of itself, and typically moves a centre by 0.1 eV, or by 0.3 for an early metal's d and 0.7 for a metal's p."}, "notes": ["Our DFT code projects the states on free atoms' orbitals, made orthogonal by Löwdin's method, and our own script averages over energy, so counts and shares are approximate.", "A shell's centre is the mean energy of the middle 80% of its filled states, over all its element's atoms, and its marks are the means around their 10% and 90% points. Its count includes its share of the bonds, so a formally empty shell has one too.", "Energies are from the Fermi level, and states are counted down to −12 eV, or −17 for U 6d, Sb 5s and Sb 5p. A shell may have gaps between its marks, so its centre is a mean and needn't be a level. Weight in a distant band can pull a mark far out, and the centre too.", "In reality the 5f states of U are much changed by spin–orbit coupling and by correlation, which are left out, so their figures are only a rough guide.", "Densities of states are of both spins, and are converged to about 5%, except beside narrow peaks and in dips. Those at the Fermi level are averaged over about 0.1 eV, so beside a steep edge they take in its tail.", "The rest of the states lies in shells that aren't named, such as most elements' outer s, or in no orbital, as between the atoms. Most metals' empty p shells aren't projected on, so their neighbours' counts and shares take in part of that weight.", "The d shell of U is wide enough to take in part of the neighbours' states, so its weight in the filled states and at the Fermi level can be too high.", "These states are calculated without spin–orbit coupling, which would split Sb 5p.", "The remaining notes are on the crystal's structure and ground state.", "A partly filled 5f shell has several states in r²SCAN, and a calculation can end in one that is up to 0.1 eV per atom above the lowest, with another gap and another ranking of the magnetic orders. In our tests, r²SCAN's volumes for metals with moments on uranium ran from 4% too small to 7% too large. An order of the 5f electrons can distort a crystal far more here than it really does: in our tests it strained a cubic one by 3.5%.", "DFT can miss strong correlation in the 5f bands of uranium, so the real states at the Fermi level may be quite different.", "r²SCAN can give a metal moments that are too large, or that the real one lacks, and can choose the wrong order."], "caution": "The crystal's structure or ground state is in some doubt; see the notes after the results.", "structure": {"cell": {"a": 4.372, "b": 4.303, "c": 9.94, "beta": 91.12}, "sites": [["U", "2e", 0.2384, 0.25, 0.2512], ["Cu", "2e", 0.7795, 0.25, 0.9988], ["Sb", "2e", 0.2685, 0.25, 0.8448], ["Sb", "2e", 0.7478, 0.25, 0.4991]], "relaxed_in": "r²SCAN", "starting_structure": "a calculated one from the Materials Project"}, "values": {"filled_shells": {"U 6d": {"electrons_per_atom": 2.7, "centre_eV": null, "lower_mark_eV": null, "upper_mark_eV": -0.9}, "U 5f": {"electrons_per_atom": 3.1, "centre_eV": -0.6, "lower_mark_eV": -1.9, "upper_mark_eV": -0.2}, "Cu 3d": {"electrons_per_atom": 9.7, "centre_eV": -3.36, "lower_mark_eV": -4.3, "upper_mark_eV": -2.2}, "Sb 5s": {"electrons_per_atom": 1.5, "centre_eV": -9.65, "lower_mark_eV": -11.2, "upper_mark_eV": -5.1}, "Sb 5p": {"electrons_per_atom": 3.4, "centre_eV": -3.18, "lower_mark_eV": -5.9, "upper_mark_eV": -1.1}}, "states_at_the_fermi_level_per_eV_per_atom": 0.42, "mean_states_per_eV_per_atom_in_ranges_from_the_fermi_level": {"−1.5 to 0 eV": 0.82, "−0.3 to 0 eV": 0.69, "0 to 0.3 eV": 0.28, "0 to 1.5 eV": 0.79}, "shares_at_the_fermi_level_percent": {"U 5f": 56, "Sb 5p": 20, "U 6d": 15, "Cu 3d": 3, "Sb 5s": 2, "the rest": 3}, "states_at_the_fermi_level_per_eV_per_atom_of_its_element": {"U 6d": 0.25, "U 5f": 0.93, "Cu 3d": 0.053, "Sb 5s": 0.018, "Sb 5p": 0.17}}, "ground_state": {"method": "r²SCAN", "program": "our DFT code", "energy_above_hull_meV_per_atom": 3, "magnetic_order": "ferromagnetic", "kind_of_order_is_decided_in_this_method": false}, "notes_on_the_results": {"notes": ["Part of U 6d lies far down, among the s bands, which pull its lower mark down to −9.3 eV, and can pull its centre too, which comes out at −3.38 eV, so neither is given as a value.", "Within 1.5 eV of the Fermi level the density of states, per eV and atom and averaged over about 0.1 eV, is highest (1.80) at +1.15 eV. Within 1.5 eV of the Fermi level it is lowest (0.26) at +0.20 eV.", "The remaining notes are on the crystal's structure and ground state.", "The crystal's relaxation began in space group P4/nmm with 8 atoms in the primitive cell, and didn't keep that symmetry.", "The ground state's moments on uranium are the spins alone, without the orbital moments that spin–orbit coupling brings. The real moments on uranium, and their order, may be quite different, and in many such metals they vanish.", "The magnetic order is undecided, since an order that lay near or below parallel spins in rougher runs has no final run on this structure."]}, "run_times": {"this_property": ["Our DFT code, r²SCAN single point with density of states (16 atoms, 128 k-points, 840-point k-mesh for the density of states, spin-polarised): 3.8 min on 16 vCPUs (AMD EPYC)."]}}